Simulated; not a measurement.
{"formula": "Th7Rh3", "space_group": "P6_3mc", "property": "relaxed structure and formation energy", "method": {"name": "r²SCAN", "program": "our DFT code", "known_error": "On alloys and other crystals with few anions or none in our tests, it missed measured formation enthalpies by 0.05 eV per atom and volumes by 1.5% on average."}, "notes": ["A learned potential took the relaxation's first steps, and DFT finished it. No distortion of lower symmetry was looked for, except any that an order of spins or orbitals brings, so the crystal may be unstable against one.", "The values with spin–orbit coupling rest on a further run, with no atom moved. All the others leave it out. In our tests on ThN and ThTe, the coupling raised the formation energy by 0.01 eV per atom in our DFT code, but by 0.06 and 0.03 in VASP.", "The hull is built from a list of measured and predicted phases of these elements, in the same method. Most of those were relaxed by a learned potential and then loosely by DFT, which in a few left the potential's cell as it was.", "In our tests the cohesive energies of 22 transition metals missed by 0.4 eV per atom on average, and a compound carries its elements' errors in proportion.", "In our tests the cohesive energies of Th to Cm missed by up to 1 eV per atom.", "The states at the Fermi level are averaged over about 0.1 eV.", "A label such as Th1 counts that element's sites, in the structure's order.", "The formation energy is relative to fcc Th and fcc Rh.", "Our list of phases has no other structure of this formula, so none was compared.", "Thorium has no stable isotope, so this crystal is radioactive."], "values": {"formation_energy_eV_per_atom": -0.608, "energy_above_hull_meV_per_atom": 0, "cohesive_energy_eV_per_atom": 6.4, "band_gap_eV": 0.0, "states_at_fermi_level_per_eV_per_atom": 1.05, "unenhanced_sommerfeld_coefficient_mJ_per_K2_per_mol_of_atoms": 2.46, "density_g_per_cm3": 11.76, "volume_Å3_per_atom": 27.28, "magnetic_order": "none", "formation_energy_with_spin_orbit_eV_per_atom": -0.62, "band_gap_with_spin_orbit_eV": 0.0, "states_at_fermi_level_with_spin_orbit_per_eV_per_atom": 1.06, "dimensions_of_bonding": 3, "is_polar": true, "nearest_neighbours_Å": {"Th–Rh": 2.86}, "neighbours": {"Th1": "3 Rh at 3.09 Å and 12 Th at 3.63 to 3.97 Å", "Th2": "4 Rh (2 at 2.86, 1 at 3.00 and 1 at 3.62 Å) and 11 Th at 3.62 to 3.85 Å", "Th3": "4 Rh (2 at 2.87 and 2 at 3.58 Å, the nearest two 101° apart) and 11 Th at 3.48 to 3.97 Å", "Rh": "9 Th (6 at 2.86 to 3.09 and 3 at 3.58 to 3.62 Å)"}, "lowest_mixture_of_other_formulas": [{"formula": "Th3Rh", "space_group": "Cmcm", "share_of_atoms": 0.8, "formation_energy_eV_per_atom": -0.509, "structure_is_from": "Alexandria"}, {"formula": "ThRh", "space_group": "Cmcm", "share_of_atoms": 0.2, "formation_energy_eV_per_atom": -0.998, "structure_is_from": "the Materials Project"}], "energy_above_that_mixture_meV_per_atom": -1}, "measured": ["Measured at an unlisted temperature: a = 10.028 Å and c = 6.293 Å (Ferro and Rambaldi, Acta Crystallographica 14, 1094, 1961; COD 2310902). The relaxed volume is 0.4% smaller. In the measured cell, the relaxed fractional coordinates put every atom within 0.09 Å of its measured place.", "Measured: band gap 0 eV (D10_2, a metal, no gap).", "Measured: density 11.5 g/cm³ (D10_2, pycnometry).", "Measured: density 11.71 g/cm³ (D10_2, X-ray diffraction).", "Measured: formation enthalpy -757.3 kJ/mol, or -0.7849 eV/atom (hexagonal, 298 K).", "Measured: formation enthalpy -757.3 kJ/mol (hexagonal, 298 K).", "Measured: volume 27.40 Å³/atom (diffraction)."], "structure": {"cell": {"a": 9.998, "c": 6.303}, "sites": [["Th", "2b", "1/3", "2/3", 0], ["Th", "6c", 0.1276, 0.8724, 0.1745], ["Th", "6c", 0.4573, 0.5427, 0.4707], ["Rh", "6c", 0.1854, 0.8146, 0.726]], "relaxed_in": "r²SCAN", "before_relaxation": {"source": "a measured one from the Crystallography Open Database", "space_group": "P6_3mc", "cell": {"a": 10.028, "c": 6.293}, "sites": [["Th", "2b", "1/3", "2/3", 0], ["Th", "6c", 0.126, 0.874, 0.19], ["Th", "6c", 0.456, 0.544, 0.47], ["Rh", "6c", 0.185, 0.815, 0.75]]}}, "notes_on_the_results": {"notes": ["The relaxed crystal is itself among the listed phases, one from the Materials Project, and the Materials Project or the COD lists a sample in its space group.", "No lower state came from starting with parallel or opposed spins."]}, "run_times": {"relaxation_and_ground_state": ["Our DFT code, r²SCAN single point, 2 runs (20 atoms): 35 s (96 k-points, light settings) and 4.0 min (36 k-points, spin-polarised) on 4 vCPUs.", "Our DFT code, r²SCAN single point, 10 runs (20 atoms): from 19 s (200 k-points) to 4.7 min (96 k-points, spin-polarised, light settings) on 16 vCPUs, summing to 18 min.", "Our DFT code, r²SCAN relaxation (20 atoms, 96 k-points, 9 steps): 2.6 min on 16 vCPUs (AMD EPYC).", "Our DFT code, r²SCAN single point with band energies (20 atoms, 112 k-points, bands at 72 k-points): 1.8 min on 16 vCPUs (Intel Xeon).", "Our DFT code, r²SCAN single point with density of states (20 atoms, 45 k-points, 360-point k-mesh for the density of states): 22 s on 16 vCPUs (AMD EPYC).", "Our DFT code, r²SCAN+SOC single point with density of states (20 atoms, 45 k-points, 360-point k-mesh for the density of states): 10 min on 16 vCPUs (Intel Xeon).", "Together these used 9.0 vCPU-hours."]}}